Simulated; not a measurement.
{"formula": "Ti2IrAu", "space_group": "P4/mmm", "property": "a calculation that gave no result", "of": {"calculation": "magnetocrystalline anisotropy", "settings": {"functional": "r2SCAN", "self-consistent": false}}, "method": {"name": "magnetocrystalline anisotropy, for the crystal as relaxed in r²SCAN", "program": "dft"}, "notes": ["The remaining notes are on the crystal's structure and ground state.", "r²SCAN can give a metal moments that are too large, or that the real one lacks, and can choose the wrong order."], "structure": {"cell": {"a": 2.911, "c": 7.5}, "sites": [["Ti", "2g", 0, 0, 0.2309], ["Ir", "1c", 0.5, 0.5, 0], ["Au", "1d", 0.5, 0.5, 0.5]], "relaxed_in": "r²SCAN", "starting_structure": "a calculated one from the Alexandria database"}, "ground_state": {"method": "r²SCAN", "program": "dft", "energy_above_hull_meV_per_atom": 32, "magnetic_order": "antiferromagnetic"}, "notes_on_the_results": {"notes": ["The anisotropy is not settled, since the spins' response to spin–orbit coupling could not be solved."]}, "run_times": {"this_calculation": ["r²SCAN single point with force-theorem magnetic anisotropy, stopped by an error (8 atoms, 507 k-points, spin-polarised): 34 s on 16 vCPUs (AMD EPYC)."]}}